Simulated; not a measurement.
{"material": "amorphous Ge₄₂Te₅₈", "family": "selector and phase-change alloys", "design": {"base": "Te", "second": "Ge", "second_percent": 42, "third": null, "third_percent": 0, "fourth": null, "fourth_percent": 0}, "nominal_atomic_percent": {"Ge": 42.0, "Te": 58.0}, "method": "One cell of this glass, which learned potentials quenched from the melt and DFT then relaxed. One cell's values scatter about the glass's. The melts were cooled under a load, which was chosen to bring six trial glasses near their measured densities. So fast a quench leaves more disorder than a real glass has, and the composition may really crystallise or unmix. VASP then calculated the cells in r²SCAN+rVV10 at one k-point, without spin. A cell counts as relaxed if no force is over 0.15 eV/Å. A learned potential proposes how the ions follow a strain or a field, and directions in which it slides are pinned. That can leave one cell's modulus a fifth too high. The moduli are Voigt's averages, an upper bound. Neighbours are counted within 0.4 Å of the sum of their covalent radii but not across four-membered rings, and their means are over the atoms. The mean bond length averages each kind of bond's median. The formation energy is from the elements' crystals and molecules, whose runs had their own cutoff and k-meshes, with no correction. The electrons' responses are plain r²SCAN's. The spectrum is of independent electrons on a finer mesh, with the empty bands raised by HSE06's shift. Tauc's line is fitted where α is 100,000 to 400,000 per cm. The index is at 1550 nm, from that spectrum alone. The index leaves out the defects' absorption, below the Tauc gap or under 0.25 eV in r²SCAN. A nearly gapless cell's index can be a fifth from the others'.", "check_against_measurements": {"summary": "Against measurements on chalcogenide films and glasses, this method's mean error, and its root-mean-square error in a change, were: density 3% low and 4% (32 cases, and 1 with no value); Young's modulus 14% low and 20% (32 cases); index 7% high and 11% (18 cases); dielectric constant κ 4% high and 24% (8 cases, and 2 with no value); Tauc gap 22% low and 29% (27 cases). Over amorphous materials of all sorts, they were 1% high and 2% for 50 bond lengths, and 1% high and 13% for 53 coordination numbers. Between like materials the Tauc gap did no better than predicting no change. There were too few cases to judge dielectric constant κ. No formation energy or thermal conductivity was compared.", "properties": {"density": {"bar": "met", "least_change_taken_as_resolved": "10%"}, "Young's modulus": {"bar": "missed, with an error in a change of 20%, against a bar of 13% and 44% for predicting no change", "least_change_taken_as_resolved": "22%"}, "refractive index": {"bar": "missed, with an error in a change of 11%, against a bar of 3.5% and 22% for predicting no change", "least_change_taken_as_resolved": "13%"}, "mean bond length": {"bar": "missed, with an error in a change of 2.7% among films, against a bar of 2% and 22% for predicting no change", "least_change_taken_as_resolved": "4%"}, "mean coordination number": {"bar": "missed, with an error in a change of 13% (15% among films), against a bar of 10% and 69% for predicting no change", "least_change_taken_as_resolved": "17%"}}, "failed": {"Tauc gap, between like materials": "an error in a change of 29%, against a bar of 9% and 24% for predicting no change"}}, "atoms_in_the_cell": {"Ge": 42, "Te": 58}, "density_g_per_cm3": 5.732, "youngs_modulus_gpa": 32.902, "mean_coordination": 2.88, "mean_bond_length_angstrom": 2.744, "formation_energy_ev_per_atom": 0.045, "refractive_index": 4.939, "bulk_modulus_gpa": 23.399, "shear_modulus_gpa": 12.998, "hse06_gap_between_levels_at_gamma_ev": 0.342, "failures": ["It gave no response to a field. Its gap in r²SCAN is under 0.25 eV, which is too narrow for a finite field."], "structure_from_the_learned_potential": {"cubic_cell_side_angstrom": 14.4, "positions_angstrom": {"Ge": [[10.556, 10.805, 10.114], [8.523, 12.704, 1.841], [1.933, 2.972, 8.939], [2.687, 2.708, 12.236], [11.586, 5.712, 6.885], [1.071, 6.942, 8.765], [1.09, 12.366, 14.315], [6.842, 10.059, 8.447], [6.695, 4.501, 0.84], [13.304, 8.103, 2.049], [2.951, 2.128, 5.537], [7.13, 1.532, 4.982], [2.5, 10.207, 8.515], [10.95, 14.272, 4.218], [14.314, 9.242, 5.455], [13.198, 10.06, 7.48], [0.175, 5.372, 12.965], [9.852, 0.318, 10.849], [8.21, 3.912, 11.257], [11.217, 8.871, 4.707], [9.554, 6.255, 2.67], [10.979, 5.116, 13.939], [8.778, 7.622, 11.267], [3.016, 13.256, 1.3], [5.534, 3.353, 8.338], [0.014, 0.742, 3.239], [4.968, 11.814, 0.562], [12.432, 3.378, 10.247], [5.077, 5.539, 4.662], [2.53, 2.945, 1.951], [8.781, 1.828, 14.333], [7.861, 11.262, 12.543], [4.046, 11.052, 11.574], [11.897, 11.829, 13.934], [5.859, 12.548, 4.982], [6.033, 9.074, 4.938], [13.568, 2.133, 6.457], [7.729, 6.234, 8.113], [9.714, 2.648, 7.689], [5.86, 8.282, 14.155], [0.043, 10.662, 11.099], [2.911, 5.394, 1.343]], "Te": [[7.778, 1.687, 9.765], [12.984, 8.071, 9.103], [4.08, 10.766, 4.277], [14.202, 3.065, 14.121], [7.803, 10.89, 5.777], [4.052, 1.634, 10.246], [10.612, 11.956, 3.126], [0.462, 11.812, 8.404], [2.377, 13.8, 3.765], [11.78, 1.068, 8.948], [10.228, 4.965, 9.247], [0.239, 1.691, 11.737], [13.498, 13.916, 0.47], [13.949, 4.343, 8.193], [2.415, 8.664, 10.57], [12.172, 5.111, 1.817], [11.102, 11.481, 7.332], [2.924, 6.815, 3.496], [10.75, 2.69, 12.844], [13.34, 6.942, 4.679], [6.552, 14.082, 2.886], [4.741, 5.77, 13.838], [8.425, 12.423, 9.994], [14.104, 10.127, 14.016], [6.409, 9.062, 11.501], [3.564, 9.695, 14.326], [7.462, 4.124, 6.324], [6.685, 7.268, 3.088], [9.342, 13.703, 13.96], [3.52, 1.137, 0.101], [1.174, 7.013, 0.283], [1.482, 0.767, 7.488], [11.192, 3.466, 5.45], [1.782, 12.718, 11.794], [10.466, 8.743, 2.098], [2.007, 5.244, 11.141], [6.042, 5.38, 10.108], [6.582, 2.625, 13.255], [5.54, 7.838, 7.231], [2.216, 8.508, 6.509], [3.332, 4.475, 7.124], [9.165, 0.102, 6.113], [11.538, 1.646, 2.377], [5.413, 0.163, 6.618], [9.327, 8.566, 8.724], [14.37, 10.471, 3.225], [8.632, 6.243, 14.153], [8.93, 2.73, 2.395], [12.379, 6.549, 12.248], [13.233, 13.878, 5.353], [4.459, 11.836, 8.756], [9.486, 6.969, 5.494], [12.32, 12.553, 11.329], [4.942, 3.203, 3.21], [10.226, 9.479, 12.583], [7.233, 10.528, 1.297], [5.584, 13.071, 12.721], [0.609, 3.23, 4.378]]}}, "structure_relaxed_by_dft": {"cubic_cell_side_angstrom": 14.466, "positions_angstrom": {"Ge": [[10.721, 10.923, 10.237], [8.581, 12.698, 1.792], [2.007, 3.097, 8.989], [2.691, 2.889, 12.457], [11.686, 5.798, 6.953], [1.057, 7.066, 8.925], [1.076, 12.365, 14.406], [6.94, 10.113, 8.423], [6.671, 4.414, 0.928], [13.36, 8.235, 1.994], [2.924, 2.153, 5.615], [7.195, 1.458, 4.932], [2.539, 10.265, 8.569], [10.997, 14.338, 4.282], [14.429, 9.293, 5.437], [13.203, 10.115, 7.427], [0.17, 5.484, 13.017], [9.911, 0.283, 10.827], [8.258, 3.862, 11.285], [11.17, 8.806, 4.728], [9.482, 6.408, 2.446], [11.055, 5.105, 13.91], [8.72, 7.79, 11.376], [3.038, 13.183, 1.369], [5.626, 3.363, 8.33], [0.056, 0.628, 3.259], [5.043, 11.777, 0.655], [12.593, 3.44, 10.301], [5.131, 5.437, 4.663], [2.509, 2.891, 2.018], [8.818, 1.85, 14.419], [7.801, 11.307, 12.6], [4.021, 11.179, 11.62], [11.91, 11.938, 14.031], [5.935, 12.588, 4.933], [6.04, 9.101, 4.929], [13.542, 2.092, 6.589], [7.913, 6.259, 8.033], [9.809, 2.697, 7.691], [5.828, 8.248, 14.262], [0.008, 10.792, 11.093], [2.794, 5.366, 1.435]], "Te": [[7.854, 1.648, 9.743], [12.953, 8.116, 9.074], [4.043, 10.837, 4.403], [14.231, 3.195, 14.236], [7.875, 10.89, 5.696], [4.03, 1.841, 10.384], [10.664, 12.03, 3.17], [0.461, 11.854, 8.397], [2.432, 13.791, 3.817], [11.949, 1.147, 8.936], [10.312, 4.961, 9.283], [0.255, 1.791, 11.861], [13.562, 13.967, 0.578], [14.086, 4.447, 8.194], [2.389, 8.799, 10.716], [12.167, 5.17, 1.768], [11.168, 11.682, 7.473], [2.951, 6.772, 3.592], [10.847, 2.63, 12.876], [13.398, 7.013, 4.635], [6.587, 14.096, 2.747], [4.698, 5.728, 14.034], [8.487, 12.434, 10.077], [14.084, 10.162, 14.082], [6.338, 9.096, 11.565], [3.575, 9.693, 14.463], [7.456, 4.049, 6.268], [6.669, 7.261, 3.01], [9.372, 13.764, 13.975], [3.46, 0.99, 0.142], [1.18, 7.101, 0.332], [1.526, 0.845, 7.591], [11.365, 3.542, 5.461], [1.766, 12.807, 11.868], [10.49, 8.857, 2.059], [2.06, 5.312, 11.208], [6.216, 5.393, 10.071], [6.55, 2.619, 13.362], [5.62, 7.843, 7.245], [2.201, 8.49, 6.588], [3.443, 4.544, 7.131], [9.227, 0.11, 6.179], [11.53, 1.569, 2.37], [5.477, 0.069, 6.611], [9.321, 8.604, 8.828], [0.052, 10.502, 3.168], [8.67, 6.186, 14.088], [8.987, 2.868, 2.403], [12.426, 6.639, 12.267], [13.299, 13.885, 5.379], [4.45, 11.977, 8.891], [9.503, 6.803, 5.428], [12.403, 12.759, 11.455], [4.987, 3.168, 3.107], [10.191, 9.598, 12.728], [7.362, 10.45, 1.289], [5.543, 13.157, 12.868], [0.648, 3.174, 4.331]]}}, "run_times": ["melt and quench on a learned NEP in LAMMPS, and an anneal on PET-MAD-S 1.6, 6 runs (100 atoms): 656 to 902 s each on 4 vCPUs (Intel Xeon).", "r²SCAN+rVV10 relaxation in VASP, 6 runs (100 atoms): 395 to 958 s each on 16 vCPUs (AMD EPYC, Intel Xeon).", "r²SCAN response to a field in VASP (100 atoms): 2,610 s on 16 vCPUs (AMD EPYC).", "r²SCAN+rVV10 force constants in VASP (100 atoms): 658 s on 16 vCPUs (Intel Xeon).", "r²SCAN+rVV10 elastic constants in VASP, 6 runs (100 atoms): 773 to 1,177 s each on 16 vCPUs (AMD EPYC, Intel Xeon).", "HSE06 levels in VASP, 4 runs (100 atoms): 123 to 243 s each on 16 vCPUs (AMD EPYC, Intel Xeon).", "r²SCAN optical spectrum in VASP, 4 runs (100 atoms): 327 to 457 s each on 16 vCPUs (AMD EPYC, Intel Xeon).", "r²SCAN response to a field in VASP, with no result, 3 runs: 69 to 143 s each on 16 vCPUs (AMD EPYC, Intel Xeon)."]}